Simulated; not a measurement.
{"formula": "YScPd", "space_group": "Pnma", "property": "optical response and colour of a metal", "method": {"name": "r²SCAN", "program": "our DFT code", "known_error": "In our tests on 21 metals, its reflectance near 633 nm missed the measured one by 4 percentage points in the median, but by 19 to 28 in copper, TiN and AuAl₂, and in an earlier test by 38 in VN."}, "notes": ["The spectrum is that of independent particles, without local fields or spin–orbit coupling. The free electrons' damping isn't calculated, but taken as 0.1 eV. The transitions between bands are smeared by 0.1 eV, and their lifetimes, which would smooth peaks and dips, are left out.", "A reflectance is a flat surface's at normal incidence, and the colour is that of its mirror reflection in daylight. They and ε are means over polarisations. The film is free-standing and has that mean ε, and the sunlight is AM1.5G. The sphere is far smaller than the wavelength, and a value for a range is a mean over photon energy.", "The lowest plasmon is taken as the first energy at which ε₁ rises through zero with an ε₂ under 2, or under 5 if that zero is sharp. The strongest peak of energy loss can lie far higher. Over 8 eV ε₁ often grazes zero, so the plasmon can be many eV wide, and another zero could have counted. Its energy hasn't been tested against measurement."], "structure": {"cell": {"a": 6.956, "b": 4.712, "c": 8.386}, "sites": [["Y", "4c", 0.0207, 0.25, 0.1762], ["Sc", "4c", 0.1387, 0.25, 0.5765], ["Pd", "4c", 0.2568, 0.25, 0.903]], "relaxed_in": "r²SCAN", "starting_structure": "a guess, made by putting other elements into another crystal's structure, and relaxing or resizing it with learned potentials"}, "values": {"unscreened_plasma_energy_of_free_electrons_eV": 2.26, "least_unscreened_plasma_energy_over_polarisations_eV": 1.77, "polarisation_of_plasmon_and_onset": "along b", "lowest_plasmon_eV": 12.39, "interband_onset_eV": null, "reflectance_percent": {"450 nm": 42, "550 nm": 48, "633 nm": 53, "650 nm": 54}, "permittivity_at_633_nm": {"ε1": -2.6, "ε2": 15}, "interband_ε2": {"0.5 eV": 57, "0.75 eV": 31, "1 eV": 21, "1.25 eV": 23, "1.5 eV": 23, "2 eV": 15, "3 eV": 8.6, "5 eV": 9.1}, "plasmonic_quality_−ε1/ε2_at_633_nm": 0.17, "colour_CIELAB": {"L*": 75, "a*": 2, "b*": 7, "C*": 7}, "sunlight_absorbed_by_an_opaque_piece_percent": 47, "daylight_through_a_10_nm_film_percent": 34, "width_of_hyperbolic_range_eV": 0.0, "absorption_of_a_small_sphere_in_water_um2_per_um3": {"400 to 700 nm": 22, "700 to 1350 nm": 6.4}, "mean_interband_ε2_from_800_to_2500_nm": 28}, "ground_state": {"method": "r²SCAN", "program": "our DFT code", "energy_above_hull_meV_per_atom": 0, "magnetic_order": "none"}, "notes_on_the_results": {"notes": ["The free electrons' plasma energy is 2.26 eV (1.8 along a, 2.8 along b and 2.0 along c). The plasmon is given for light polarised along b, where the crystal conducts best. That polarisation's ε₁ first rises through zero at 1.10 eV, but with an ε₂ of 17 that is too damped to count as a plasmon. The lowest zero that is sharp, or has little loss, is the plasmon at 12.39 eV.", "Up to 8 eV, the mean ε₂ of the transitions between bands has a local peak of 9.9 at 4.7 eV. For light polarised along b, the ε₂ of the transitions between bands is already over 1 at 0.3 eV, the lowest energy that is looked at, so no onset is given. A clear window, in which it stays under 1 just above the plasmon, is looked for only where the plasmon lies under 5 eV.", "At 633 nm, depending on the polarisation, it reflects 50% along a, 54% along b and 55% along c, a contrast of 4 points by the unrounded values.", "The absorption of a small sphere of it in water has no strong, clear peak between 0.5 and 5 eV, but rises to 58 μm² per μm³ by 5 eV. The sphere's plasmon needs ε₁ near −3.5 and a small ε₂.", "From 4.05 eV to 4.80 eV, ε₁ is negative for one polarisation and positive for another, and that is the widest of several such stretches. But to count as hyperbolic it has to be larger in size than ε₂ in both, and no such range is 0.05 eV wide. Within that stretch it comes nearest at 4.63 eV, where ε is −1.2 + 9.0i along a, 1.5 + 10i along b and −0.22 + 11i along c.", "The remaining notes are on the crystal's structure and ground state.", "An estimate puts this formula's other structure higher. It rests on a stored DFT result in VASP's r²SCAN, shifted by a fit to the scale of our DFT code's r²SCAN. Only the shift depends on a structure that a learned potential relaxed."]}, "run_times": {"this_property": ["Our DFT code, r²SCAN single point with independent-particle optics (12 atoms, 224 k-points, 112-point k-mesh for the optics, 220 bands, k·p interpolation between the k-points): 2.1 min on 4 vCPUs (AMD EPYC)."]}}